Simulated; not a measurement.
{"formula": "K3CdB5O10", "space_group": "P2_1/c", "property": "relaxed structure and ground state", "method": {"name": "revPBE", "program": "dft", "in_general": "The crystal is relaxed with density functional theory in a plane-wave PAW code, using revPBE, a GGA functional, with spin. DFT starts from a learned potential's guess (PET-MAD or PET-OMat) where that lies near the starting structure, and from the starting structure too where the guess goes far. A few collinear magnetic orders are tried wherever a moment survives, and the relaxation keeps the starting symmetry unless such an order lowers it. All this is at 0 K, for perfectly ordered crystals, without zero-point energy, spin–orbit coupling, a Hubbard U or long-range dispersion forces."}, "values": {"volume_Å3_per_atom": 15.78, "density_g_per_cm3": 2.46, "formation_energy_eV_per_atom": -2.141, "band_gap_eV": 3.68, "least_direct_gap_eV": 3.76, "magnetic_order": "none"}, "structure": {"cell": {"a": 8.065, "b": 20.001, "c": 8.68, "beta": 121.05}, "sites": [["K", "4e", 0.1891, 0.0754, 0.1191], ["K", "4e", 0.1856, 0.0782, 0.6417], ["K", "4e", 0.2389, 0.7508, 0.0932], ["Cd", "4e", 0.3073, 0.6062, 0.3736], ["B", "4e", 0.1115, 0.1994, 0.334], ["B", "4e", 0.3583, 0.211, -0.0391], ["B", "4e", 0.3105, 0.5831, 1.0192], ["B", "4e", 0.3121, 0.5842, 0.7342], ["B", "4e", 0.4692, 0.1664, 0.516], ["O", "4e", 0.1621, 0.2319, 0.8605], ["O", "4e", 0.0772, 0.6837, 0.2662], ["O", "4e", 0.2578, 0.1512, 0.4127], ["O", "4e", 0.2384, 0.5565, 0.1168], ["O", "4e", 0.2459, 0.5566, 0.8447], ["O", "4e", 0.2404, 0.5579, 0.5672], ["O", "4e", 0.3934, 0.1443, -0.0195], ["O", "4e", 0.5025, 0.24, 0.5323], ["O", "4e", 0.44, 0.6365, 0.0805], ["O", "4e", 0.444, 0.6367, 0.8004]], "relaxed_in": "revPBE", "starting_structure": "a measured one from the Crystallography Open Database", "before_relaxation": {"space_group": "P2_1/c", "cell": {"a": 7.671, "b": 19.177, "c": 8.287, "beta": 120.98}, "sites": [["K", "4e", 0.1346, 0.0781, 0.1411], ["K", "4e", 0.1557, 0.0655, 0.7015], ["K", "4e", 0.2741, 0.7474, 0.0544], ["Cd", "4e", 0.3726, 0.5973, 0.3479], ["B", "4e", 0.0626, 0.1896, 0.3656], ["B", "4e", 0.309, 0.2165, 0.0004], ["B", "4e", 0.3367, 0.5742, 0.9767], ["B", "4e", 0.3502, 0.5694, 0.6865], ["B", "4e", 0.4313, 0.1584, 0.5632], ["O", "4e", 0.108, 0.2398, 0.8995], ["O", "4e", 0.1278, 0.6717, 0.2573], ["O", "4e", 0.213, 0.1415, 0.4584], ["O", "4e", 0.2631, 0.5475, 0.0768], ["O", "4e", 0.2666, 0.5473, 0.794], ["O", "4e", 0.2968, 0.5353, 0.5273], ["O", "4e", 0.3392, 0.1478, 0.0156], ["O", "4e", 0.4624, 0.2343, 0.5782], ["O", "4e", 0.4744, 0.6282, 0.0375], ["O", "4e", 0.4754, 0.6268, 0.7457]]}}, "measured": ["The calculation began from the structure of COD 1563216 (Yu et al., Journal of Solid State Chemistry, 2011, doi:10.1016/j.jssc.2011.05.007)."], "notes_on_the_results": {"notes": ["Relaxed K₃CdB₅O₁₀: space group P2_1/c, 76 atoms in the primitive cell, 15.78 Å³ per atom, 2.46 g/cm³", "Neighbours: K1 has 6 O at 2.77 to 3.18 Å [1 more O at 3.54 Å]. K2 has 8 O (5 at 2.75 to 3.00 and 3 at 3.57 to 3.71 Å) [2 more O at 3.93 to 3.99 Å]. K3 has 7 O (6 at 2.77 to 2.84 and 1 at 3.48 Å) [1 more O at 3.60 Å]. Cd has 4 O (1 at 2.20, 1 at 2.22 and 2 at 2.23 Å) [CdO₄ tetrahedron, angles 98 to 122°]. B1, B2, B3 and B4 have 3 O at 1.34 to 1.43 Å. B5 has 4 O at 1.49 Å. O1 has 2 B at 1.42 Å (121° apart) and 1 K at 3.48 Å. O2, O4, O6 and O7 have 1 B at 1.34 to 1.36 Å, 1 Cd at 2.20 to 2.23 Å (B–O–Cd 119 to 149°) and 2 K at 2.75 to 3.00 Å. O3, O8, O9 and O10 have 2 B at 1.39 to 1.49 Å (125 to 126° apart) and 2 K at 2.76 to 3.03 Å. O5 has 2 B at 1.43 Å (121° apart) and 2 K at 3.18 and 3.57 Å. The shortest K–B distance is 3.34 Å and K–Cd 3.63 Å.", "DFT ends in this structure from a learned potential's guess, which lay near the starting structure.", "Formation energy: −2.141 eV per atom, from bcc K (space group Im-3m), hcp Cd (space group P6_3/mmc), α-rhombohedral B (space group R-3m) and O₂ molecules.", "Magnetism: no moments survive from a start with parallel spins.", "Band gap (revPBE): 3.68 eV, indirect, from a point near k = (0.24, 0, −0.45) to Γ. The least direct gap is 3.76 eV, at Γ. Here k is in the reciprocal axes of the conventional cell."]}, "run_times": {"this_calculation": ["The learned potential PET-MAD, first guess at the structure, which DFT may not use (76 atoms): 24 s on 4 vCPUs (Intel Xeon).", "revPBE single point, 2 runs (76 atoms): 19 s (10 k-points, spin-polarised) and 35 s (48 k-points) on 16 vCPUs (AMD EPYC).", "revPBE relaxation, 2 runs (76 atoms, 10 k-points): 13 s (2 steps) and 26 s (10 steps) on 16 vCPUs (AMD EPYC).", "revPBE single point with band energies, 3 runs (76 atoms, 10 k-points): from 18 s (bands at 16 k-points) to 46 s (bands at 55 k-points) on 16 vCPUs, summing to 95 s.", "Together these used 52 vCPU-minutes."]}}